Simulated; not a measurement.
{"formula": "Na2NiRhO4", "space_group": "P2/m", "property": "magnetic ground state among collinear orders", "method": {"name": "r²SCAN+U (U = 2.4 eV on Ni)", "program": "dft", "known_error": "On oxides and halides with a U in our tests, it told rightly whether a magnet has a net moment or is an antiferromagnet in 158 of 184, missed measured ordered moments by 0.3 μB on average, and gave an order to 10 of 11 that really have none. Its competing phases and elements may have used any of our builds. Put on one zero, their energies agreed within 0.13 meV per atom in nine of ten, but about one magnetic run in fifty ended in another state."}, "notes": ["The moments are spins alone, and a site's is that within a sphere whose radius is about 0.4 of its atom's shortest bond. That holds only a third to three quarters of a 4d or 5d ion's spin.", "A label such as O1 counts that element's sites, in the structure's order.", "The polarisation is averaged over about 0.1 eV."], "caution": "Some of these results are doubtful; see the notes after them.", "structure": {"cell": {"a": 5.29, "b": 3.05, "c": 5.491, "beta": 109.19}, "sites": [["Na", "1a", 0, 0, 0], ["Na", "1e", 0.5, 0.5, 0], ["Ni", "1f", 0, 0.5, 0.5], ["Rh", "1g", 0.5, 0, 0.5], ["O", "2m", 0.2397, 0, 0.6942], ["O", "2n", 0.2733, 0.5, 0.2924]], "relaxed_in": "r²SCAN+U (U = 2.4 eV on Ni)", "starting_structure": "a calculated one from the Alexandria database"}, "values": {"magnetic_order": "ferrimagnetic", "kind_of_order_is_decided_in_this_method": true, "net_moment_μB_per_formula_unit": 1.0, "magnetisation_T": 0.14, "site_moments_μB": {"Ni": 1.57, "Rh": -0.4, "O1": -0.08}, "spin_polarisation_at_fermi_level_percent": 100, "whole_band_gap_of_the_insulating_spin_eV": 2.24, "list_of_orders": [{"order": "parallel spins on Ni with Rh opposed", "energy_meV_per_magnetic_atom": 0}, {"order": "spins opposed in none of the Ni–Ni pairs at 3.05 Å, none at 5.29 Å and all at 5.49 Å", "energy_meV_per_magnetic_atom": 6.2}, {"order": "spins opposed in all of the Ni–Ni pairs at 3.05 Å, all at 5.29 Å and all at 5.49 Å (0.3 μB on Rh)", "energy_meV_per_magnetic_atom": 41}, {"order": "spins opposed in all of the Ni–Ni pairs at 3.05 Å, all at 5.29 Å and none at 5.49 Å", "energy_meV_per_magnetic_atom": 42}]}, "ground_state": {"method": "r²SCAN+U", "program": "dft", "energy_above_hull_meV_per_atom": 0}, "notes_on_the_results": {"notes": ["By their coarse meshes of k-points, the list's energies can be several meV off.", "This is the lowest state found from 12 collinear starts. The list's distances and energies, per Ni, are from rougher runs with fewer k-points, on the structure relaxed from parallel spins. With the full k-points, and relaxed only where that promised a gain, the best other state whose large spins aren't parallel lies 6.1 meV per Ni higher. The list leaves out further states, from +73 up.", "The electrons with a U may settle in several states, and this is the lowest that a search found in this cell.", "It is a half-metal, with its gap in the minority spin.", "The crystal comes out as a metal with its U, which suits insulators: a U favours moments, and an order of charges or orbitals that would open a gap can be missed.", "The ground state leaves out spin–orbit coupling, which is strong on Rh, and can change or remove the moments, and with them the order and any gap."]}}